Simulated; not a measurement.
{"formula": "Rh4Ir4Pt", "space_group": "I4/mmm", "property": "Bader charges", "method": {"name": "r²SCAN, with Bader's analysis of the density", "program": "our DFT code", "known_error": "In our tests on over 100 crystals, our DFT code's and VASP's mean charges of an element differed by 0.01 e in the median, and by about 0.3 e at most, in perchlorates, where our DFT code's match a calculation with all the electrons."}, "notes": ["A Bader charge is not an oxidation state: in a salt it's usually smaller, and in an alloy it also counts how the atoms share the space.", "Our own script averages the atoms' charges, and gives any maximum of the density on a bond between two like atoms of a non-metal or metalloid to those atoms.", "Electrons between the atoms, as in an electride, count as an atom's unless the density has a maximum there.", "The values leave out spin–orbit coupling."], "structure": {"cell": {"a": 8.135, "c": 3.833}, "sites": [["Rh", "8i", 0.3332, 0, 0], ["Ir", "8h", 0.3308, 0.3308, 0], ["Pt", "2a", 0, 0, 0]], "relaxed_in": "r²SCAN", "starting_structure": "a calculated one from the Alexandria database"}, "values": {"mean_charges_e": {"Rh": 0.1, "Ir": -0.04, "Pt": -0.23}, "mean_basin_volumes_Å3": {"Rh": 13.2, "Ir": 14.8, "Pt": 14.9}}, "ground_state": {"method": "r²SCAN", "program": "our DFT code", "energy_above_hull_meV_per_atom": 31, "magnetic_order": "none"}, "run_times": {"this_property": ["Our DFT code, r²SCAN single point with Bader charges (9 atoms, 648 k-points): 24 s on 4 vCPUs (AMD EPYC)."]}}